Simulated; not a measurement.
{"formula": "C6H6O5S", "space_group": "P2_1/c", "property": "band gap", "method": {"name": "HSE06, without phonons or spin–orbit coupling, but for the values that name the coupling", "program": "dft", "known_error": ""}, "notes": ["Coordinates of k are in the reciprocal axes of the conventional cell."], "structure": {"cell": {"a": 5.626, "b": 17.635, "c": 9.3, "beta": 126.53}, "sites": [["C", "4e", 0.0266, 0.0278, 0.2733], ["C", "4e", 0.2073, 0.0072, 0.7231], ["C", "4e", 0.2622, 0.0812, 0.7521], ["C", "4e", 0.2752, 0.1402, 0.0155], ["C", "4e", 0.397, 0.6953, 0.188], ["C", "4e", 0.4377, 0.199, 0.1167], ["H", "4e", 0.1008, 0.7434, -0.0308], ["H", "4e", 0.2717, 0.1149, 0.3471], ["H", "4e", 0.2501, 0.0875, 0.0658], ["H", "4e", 0.3292, 0.5278, 0.1916], ["H", "4e", 0.4287, 0.1101, 0.7479], ["H", "4e", 0.4483, 0.2509, 0.0581], ["O", "4e", 0.0987, 0.0969, 0.3425], ["O", "4e", 0.115, 0.2224, 0.7353], ["O", "4e", 0.1417, 0.5048, 0.7129], ["O", "4e", 0.2222, 0.7534, 0.1028], ["O", "4e", 0.4165, 0.6424, 0.1087], ["S", "4e", 0.0485, 0.1466, 0.7797]], "relaxed_in": "r²SCAN+rVV10", "starting_structure": "a measured one from the Crystallography Open Database"}, "values": {"band_gap_eV": 3.88, "gap_type": "indirect", "valence_top_at": "Γ", "conduction_bottom_at": "zone-boundary point k = (0.5, 0, 0)", "least_direct_gap_eV": 3.95, "least_direct_gap_at": "zone-boundary point k = (0.5, 0, 0)", "band_gap_with_spin_orbit_eV": 3.88}, "ground_state": {"method": "r²SCAN+rVV10", "program": "dft", "energy_above_hull_meV_per_atom": 269, "band_gap_eV": 2.83, "magnetic_order": "none"}, "notes_on_the_results": {"notes": ["Spin–orbit coupling doesn't change the gap in r²SCAN on this structure, and so is taken not to change HSE06's.", "The remaining notes are on the crystal's structure and ground state.", "Its volume ends 6% smaller than in the measured structure from which it began. The calculation leaves out thermal and zero-point expansion."]}, "run_times": {"this_property": ["HSE06 single point with band energies (72 atoms, 12 k-points, bands at 6 k-points): 49 s on 32 vCPUs (Intel Xeon).", "r²SCAN single point, 2 runs (72 atoms): 19 s (12 k-points) and 39 s (64 k-points) on 16 vCPUs (Intel Xeon).", "r²SCAN single point with band energies, 2 runs (72 atoms, 12 k-points): 39 s (bands at 28 k-points) and 54 s (bands at 41 k-points) on 16 vCPUs (Intel Xeon).", "r²SCAN+SOC single point with band energies (72 atoms, 12 k-points, with a search for the band edges over many further k-points): 56 s on 16 vCPUs (Intel Xeon).", "Together these used 81 vCPU-minutes.", "Of these, the runs added for a study of the band edges with spin–orbit coupling (methods run: r²SCAN, r²SCAN+SOC) used 55 vCPU-minutes.", "A calculation may also rest on runs that weren't added for it."]}}